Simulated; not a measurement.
{"formula": "BaTe3O8", "space_group": "C2/c", "property": "Seebeck coefficient against doping and temperature", "of": {"carriers": "holes"}, "method": {"name": "Boltzmann equation at a constant relaxation time, on HSE06's bands with spin–orbit coupling, as our own script fitted them to its levels and r²SCAN's", "program": "The DFT code and BoltzTraP2 26.3.1", "known_error": "In our only tests with gaps over 1 eV in r²SCAN, on three oxides and TiCoSb, whose gaps reach 2.2 eV, it fell short of all 14 measured coefficients, typically by a third. Our checks add no k-points between the lines that a note describes, so a value can occasionally be off by several times what they show, above all where many bands cross near an edge, as in a supercell."}, "notes": ["Each mass is that of one parabolic band with as many holes and the same conductivity or Seebeck coefficient.", "The values without an axis are for grains of all orientations side by side. In so low a symmetry the axes are the conductivity's principal ones, which are found anew at each doping and temperature.", "While one sign of carrier conducts, the coefficient depends on how the relaxation time changes with energy, and not on its length. The second set of values has scattering in proportion to the density of states, which in doped crystals missed measurements by more, nearly always falling short, and sometimes had the wrong sign.", "The highest power factor is sought among the dopings of 10¹⁷ to 10²¹ per cm³ that give the coefficient the carriers' own sign, and leave the Fermi level within 0.5 eV of the gap.", "Doping only moves the Fermi level in the static crystal's bands, which is crude at 10²¹ per cm³. Phonon drag and polarons are left out, and whether the crystal can be so doped or so heated isn't calculated.", "The remaining notes are on the crystal's structure and ground state.", "The gap in r²SCAN is typically 20 to 30% too narrow, by our tests."], "caution": "The crystal's structure or ground state is in some doubt; see the notes after the results.", "values": {"net_doping_per_cm3": [1e+18, 1e+19, 1e+20, 1e+21], "seebeck_coefficient_microvolt_per_K": {"300 K": [661, 463, 270, 102], "600 K": [736, 538, 340, 146], "900 K": [769, 570, 372, 174]}, "seebeck_coefficient_with_scattering_by_density_of_states_microvolt_per_K": {"300 K": [603, 406, 215, 81], "600 K": [703, 505, 309, 131], "900 K": [745, 547, 349, 156]}, "seebeck_coefficient_by_axis_microvolt_per_K": {"best conducting": {"300 K": [662, 464, 271, 103], "600 K": [736, 537, 339, 144], "900 K": [764, 566, 367, 167]}, "second": {"300 K": [644, 446, 281, 109], "600 K": [740, 542, 344, 145], "900 K": [767, 569, 370, 169]}, "third": {"300 K": [672, 474, 252, 92], "600 K": [735, 537, 340, 159], "900 K": [791, 592, 395, 206]}}, "conductivity_over_relaxation_time_1e18_per_ohm_m_s": {"300 K": [0.012, 0.12, 1.2, 10], "600 K": [0.01, 0.1, 1.0, 9.1], "900 K": [0.0085, 0.085, 0.84, 7.7]}, "conductivity_over_relaxation_time_by_axis_1e18_per_ohm_m_s": {"best conducting": {"300 K": [0.025, 0.25, 2.4, 21], "600 K": [0.02, 0.2, 2.0, 18], "900 K": [0.017, 0.17, 1.7, 15]}, "second": {"300 K": [0.0063, 0.062, 0.61, 5.8], "600 K": [0.0054, 0.054, 0.54, 5.0], "900 K": [0.0046, 0.046, 0.45, 4.1]}, "third": {"300 K": [0.0062, 0.062, 0.6, 4.4], "600 K": [0.0047, 0.047, 0.46, 4.0], "900 K": [0.0041, 0.041, 0.4, 3.8]}}, "fermi_level_below_the_valence_band_top_eV": {"300 K": [-0.13, -0.07, -0.01, 0.08], "600 K": [-0.33, -0.21, -0.09, 0.06], "900 K": [-0.54, -0.36, -0.18, 0.02]}, "conductivity_mass_in_electron_masses": {"300 K": [2.3, 2.3, 2.3, 2.7], "600 K": [2.8, 2.8, 2.8, 3.1], "900 K": [3.3, 3.3, 3.4, 3.7]}, "seebeck_mass_in_electron_masses": {"300 K": [3.7, 3.7, 3.7, 3.7], "600 K": [3.3, 3.3, 3.3, 2.9], "900 K": [2.8, 2.8, 2.8, 2.5]}, "highest_power_factor_over_relaxation_time_1e10_W_per_m_K2_s": {"300 K": 12, "600 K": 20, "900 K": 23}, "doping_at_that_power_factor_per_cm3": {"300 K": 5e+20, "600 K": 7e+20, "900 K": 8e+20}, "seebeck_coefficient_at_that_power_factor_microvolt_per_K": {"300 K": 149, "600 K": 182, "900 K": 190}, "gap_of_these_bands_eV": 4.04}, "structure": {"cell": {"a": 13.281, "b": 6.338, "c": 10.014, "beta": 115.09}, "sites": [["Ba", "4e", 0, 0.4436, 0.25], ["Te", "4a", 0, 0, 0], ["Te", "8f", 0.2076, 0.0958, 0.8578], ["O", "8f", 0.0853, 0.1919, 0.6641], ["O", "8f", 0.0863, 0.2267, 0.1018], ["O", "8f", 0.1039, 0.0648, 0.406], ["O", "8f", 0.1943, 0.3813, 0.907]], "relaxed_in": "r²SCAN", "starting_structure": "a guess, made by putting other elements into another crystal's structure, and relaxing or resizing it with learned potentials"}, "ground_state": {"method": "r²SCAN", "program": "dft", "energy_above_hull_meV_per_atom": 17, "magnetic_order": "none"}, "notes_on_the_results": {"notes": ["The bands are r²SCAN's, corrected by a fit to HSE06's own levels at 48 k-points. Near the edges the fit misses a point that is left out of it by about 10 meV, on average.", "The bands have a gap of 4.04 eV, against a gap of 3.21 eV in r²SCAN with spin–orbit coupling.", "Within 0.3 eV of their top, the valence bands have maxima at a point near k = (0.92, 0, −0.22) (2 valleys). Here k is in the reciprocal axes of the conventional cell. Valleys with a barrier of under 15 meV between them count as one. Where two bands cross, the interpolation can make the crossing look like a valley.", "The sums count the calculated bands' states within 1.2 eV of the band edges, with BoltzTraP2's limit on the Fermi function's argument (fd._FD_XMAX) set to 60. For the second set, our script finds the mean squared velocity at each energy in bins of 0.005 meV, on up to eight randomly shifted k-meshes.", "BoltzTraP2 interpolated the bands from 2,455 k-points that symmetry leaves distinct, and misses further points near the edges by about 1 meV. The crystal's lattice planes lie up to 9.1 Å apart, so each k-point near a band edge was put on a line of 16 across the zone, at right angles to those planes. As a check, the sums were repeated with lines of half as many, and with a Fourier series that is smoother from one line to the next, each time with other random shifts. That changes the given tables of Seebeck coefficients and conductivities by 2% or less, with a coefficient's size taken as at least 86 μV/K and at most 500.", "The remaining notes are on the crystal's structure and ground state.", "Another structure of this formula, one built by analogy in space group P4_2/m, lies 7 meV per atom below the crystal."]}, "run_times": {"this_property": ["r²SCAN+SOC single point with band energies, 8 runs (24 atoms, 30 k-points): from 24 s (bands at 24 k-points) to 92 s (bands at 63 k-points) on 16 vCPUs (Intel Xeon), summing to 8.1 min.", "Gaussian-process model of a hybrid's correction to the bands, 4 runs: 2 to 3 s each on 4 vCPUs (AMD EPYC), summing to 9 s.", "HSE06+SOC single point with band energies, 6 runs (24 atoms, 12 k-points, light settings): from 87 s to 2.4 min (both of those: bands at 6 k-points) on 32 vCPUs (Intel Xeon), summing to 11 min.", "r²SCAN+SOC single point with band energies, 30 runs (24 atoms, 30 k-points): from 56 s to 7.0 min (both of those: bands at 73 k-points) on 16 vCPUs (Intel Xeon), summing to 55 min.", "BoltzTraP2, band interpolation and Boltzmann transport, 3 runs (24 atoms, 15 bands): from 41 s (1,235 irreducible k-points) to 77 s (2,455 irreducible k-points) on 4 vCPUs (AMD EPYC), summing to 2.9 min.", "BoltzTraP2, band interpolation and search for valleys (24 atoms, 15 bands, 265 irreducible k-points): 5 s on 4 vCPUs (AMD EPYC).", "Together these used 23 vCPU-hours."]}}